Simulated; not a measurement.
{"material": "Ta", "space_group": "Im-3m (229)", "method": "Plane-wave PAW DFT in our DFT code, on a perfect, fully ordered crystal, which may really be disordered, or stable only at another pressure or temperature. The main method, r²SCAN, relaxed it at 0 K within its space group, and searched its primitive cell for a lower electronic or magnetic state. Its Fermi surface is in r²SCAN, PBEsol, LAK (the meta-GGA of Lebeda, Aschebrock and Kümmel), HSE06 and r²SCAN with spin–orbit coupling, all from that structure and any moments, with no further search. Spin–orbit coupling is left out unless it's named. The interpolated bands were cut into sheets at a row of energies, for a thermal mean at 295 K, and Chambers's formula was summed over the electrons' semiclassical orbits on them, without magnetic breakdown. Except in any section on phonons, the scattering isn't calculated. Every state is assumed to have either the same mean free path λ or the same relaxation time, whose size then cancels from the weak-field Hall coefficient.", "definitions": "The Hall tensor R is that of E = (R B) × J, and is negative for electrons. Its mean is a third of its trace. The Hall density is 1/|eR|, from that mean, and counts the carriers only for a single round pocket. ρλ is the resistivity times an equal path, and its mean is that of the mean conductivity. The Hall mobility is the size of the mean R over the mean resistivity, so in an anisotropic metal it mixes directions. It's left out where the anisotropy is extreme, or puts it above the mobility for every choice of axes. The ballistic conductance is per area of the named plane. x lies along a, y in the plane of a and b, and z at right angles to both.", "tests": "Our tests, as shares of a Hall tensor's largest component (or of 0.5e-10 m³/C, if that is more), for assumed scattering: in the main method, finer meshes and sheets moved about 4,000 metals' tensors at 0 K by a median 0.3%, about one in 100 by over 10%, and the worst by 56%. Our own sum over the triangles stands in for the orbits where the usual sheets failed, where ρλ differs over tenfold between directions, or where the tensors at 0 and 295 K lie very far apart. In PBEsol, VASP with BoltzTraP2 repeated 131 cells of up to 8 atoms within a median 2.5% for equal paths and 5% for equal times, though a tenth were over about 20% off, and the worst 73%. The finer settings moved the mean transverse magnetoresistance at 100 T nm by a median 0.3% of itself and up to 20%, where it's over 0.001%. HSE06's k-mesh is twice as coarse as the others', and neither it nor the phonons' meshes were tested.", "lab_check": "Our Hall coefficients missed their lab check, which was fixed beforehand for equal paths. In 16 nonmagnetic elements at room temperature, the main method's differed from the measured ones by a median 59%, and had the wrong sign in 5 of the 14 that aren't near zero. For equal times they differed by 41%, with one of those signs wrong and another value near zero, and with the phonons' own scattering by 24% (in 15), with none wrong. Most of the measurements were taken at second hand, and one doubtful one was left out.", "series": ["Wiring metals, liners' compounds and the leading candidates: Hall coefficients", "Elemental metals: Hall coefficients"], "with_the_phonons'_scattering": {"method": "The linearised Boltzmann equation was solved at 295 K, at each functional's own 0 K lattice and without spin–orbit coupling, with harmonic phonons and their couplings from density-functional perturbation theory. It leaves out thermal expansion, anharmonicity, defects and all other scattering. The mean free path is ρλ over the resistivity, averaged over three axes.", "by_method": {"r²SCAN": {"Hall_coefficient_1e-10_m3_C": 1.01, "resistivity_uohm_cm": 13.9, "mean_free_path_nm": 3.11, "Hall_mobility_cm2_V_s": 7.2, "cell_lengths_A": [3.305, 3.305, 3.305]}, "PBEsol": {"Hall_coefficient_1e-10_m3_C": 0.926, "resistivity_uohm_cm": 12.1, "mean_free_path_nm": 3.39, "Hall_mobility_cm2_V_s": 7.6, "cell_lengths_A": [3.281, 3.281, 3.281]}, "RPBE": {"Hall_coefficient_1e-10_m3_C": 1.03, "resistivity_uohm_cm": 14.0, "mean_free_path_nm": 3.14, "Hall_mobility_cm2_V_s": 7.4, "cell_lengths_A": [3.339, 3.339, 3.339]}}, "the_resistivity's_lab_check": "This method passed its lab check on elemental metals. At room temperature the main method differed from the measured phonon-limited resistivities of 7 nonmagnetic cubic metals by 8% on average (6 too low), and gave no value for one hexagonal one. In the one magnet, whose scattering by spins it leaves out, it was 55% too low. It differed from less certain values for Ru by 13% on average (all too low)."}, "Hall_coefficient_at_295_K_for_assumed_scattering_1e-10_m3_C": {"r²SCAN": {"equal_mean_free_paths": 0.939, "equal_relaxation_times": 0.768}, "PBEsol": {"equal_mean_free_paths": 0.932, "equal_relaxation_times": 0.762}, "LAK": {"equal_mean_free_paths": 0.949, "equal_relaxation_times": 0.745}, "HSE06": {"equal_mean_free_paths": 0.949, "equal_relaxation_times": 0.778}, "r²SCAN with spin–orbit coupling": {"equal_mean_free_paths": 0.941, "equal_relaxation_times": 0.756}}, "its_mean_for_equal_paths": {"sign": "All 5 methods with a value have it positive, though they share that assumption.", "range_across_methods_1e-10_m3_C": 0.017, "as_percent_of_their_mean_size": 1.8}, "from_that_mean": {"r²SCAN": {"sign": "as of holes", "Hall_density_1e22_per_cm3": 6.65, "Hall_density_per_atom": 1.2, "Hall_mobility_for_each_nm_of_path_cm2_V_s": 2.17}, "PBEsol": {"sign": "as of holes", "Hall_density_1e22_per_cm3": 6.69, "Hall_density_per_atom": 1.21, "Hall_mobility_for_each_nm_of_path_cm2_V_s": 2.21}, "LAK": {"sign": "as of holes", "Hall_density_1e22_per_cm3": 6.58, "Hall_density_per_atom": 1.19, "Hall_mobility_for_each_nm_of_path_cm2_V_s": 2.09}, "HSE06": {"sign": "as of holes", "Hall_density_1e22_per_cm3": 6.58, "Hall_density_per_atom": 1.19, "Hall_mobility_for_each_nm_of_path_cm2_V_s": 2.12}, "r²SCAN with spin–orbit coupling": {"sign": "as of holes", "Hall_density_1e22_per_cm3": 6.63, "Hall_density_per_atom": 1.2, "Hall_mobility_for_each_nm_of_path_cm2_V_s": 2.16}}, "by_band_in_r²SCAN_for_equal_paths": {"about": "The bands near the Fermi level, upwards in energy, but for those with next to no part. Two that a screw axis sticks together on a face of the zone count as one.", "bands": [{"percent_of_the_conductivity": 15.1, "part_of_the_mean_Hall_coefficient_1e-10_m3_C": 0.184}, {"percent_of_the_conductivity": 84.9, "part_of_the_mean_Hall_coefficient_1e-10_m3_C": 0.755}]}, "magnetoresistance": {"about": "The rise of the resistivity in a field, in % and to no finer than 0.001, for equal paths. It depends only on the field times the path. A mean is over fields and currents along x, y and z. These values have no lab check.", "transverse_mean": {"r²SCAN": {"100 T nm": 0.16, "1000 T nm": 9.3}, "PBEsol": {"100 T nm": 0.16, "1000 T nm": 9.3}, "LAK": {"100 T nm": 0.15, "1000 T nm": 9.4}, "HSE06": {"100 T nm": 0.15, "1000 T nm": 9.0}, "r²SCAN with spin–orbit coupling": {"100 T nm": 0.14, "1000 T nm": 9.2}}, "longitudinal_mean": {"r²SCAN": {"100 T nm": 0.071, "1000 T nm": 2.6}, "PBEsol": {"100 T nm": 0.076, "1000 T nm": 2.8}, "LAK": {"100 T nm": 0.062, "1000 T nm": 2.4}, "HSE06": {"100 T nm": 0.06, "1000 T nm": 2.3}, "r²SCAN with spin–orbit coupling": {"100 T nm": 0.058, "1000 T nm": 2.5}}}, "Fermi_surface": {"r²SCAN": {"rho_lambda_1e-16_ohm_m2": 4.33, "mean_speed_1e5_m_s": 6.93, "ballistic_conductance_1e15_S_m2": {"(001)": 1.77, "(110)": 1.71, "(111)": 1.72}}, "PBEsol": {"rho_lambda_1e-16_ohm_m2": 4.21, "mean_speed_1e5_m_s": 6.78, "ballistic_conductance_1e15_S_m2": {"(001)": 1.81, "(110)": 1.76, "(111)": 1.76}}, "LAK": {"rho_lambda_1e-16_ohm_m2": 4.54, "mean_speed_1e5_m_s": 6.84, "ballistic_conductance_1e15_S_m2": {"(001)": 1.69, "(110)": 1.63, "(111)": 1.63}}, "HSE06": {"rho_lambda_1e-16_ohm_m2": 4.47, "mean_speed_1e5_m_s": 7.82, "ballistic_conductance_1e15_S_m2": {"(001)": 1.72, "(110)": 1.65, "(111)": 1.66}}, "r²SCAN with spin–orbit coupling": {"rho_lambda_1e-16_ohm_m2": 4.35, "mean_speed_1e5_m_s": 6.72, "ballistic_conductance_1e15_S_m2": {"(001)": 1.76, "(110)": 1.7, "(111)": 1.7}}}, "at_0_K": {"Hall_coefficient_1e-10_m3_C": {"r²SCAN": {"equal_mean_free_paths": 0.938, "equal_relaxation_times": 0.768}}, "largest_change_of_a_component_with_finer_meshes_and_sheets_in_r²SCAN": {"equal_mean_free_paths": {"1e-10_m3_C": 0.001, "percent_of_the_largest_component": 0.1}, "equal_relaxation_times": {"1e-10_m3_C": 0.0, "percent_of_the_largest_component": 0.0}}}, "second_code": {"method": "VASP 6.6.1's PBEsol bands on the same structure, interpolated by BoltzTraP2 and summed at 295 K by our own code. That interpolation converges slowly where bands cross, so its values on a coarser mesh are given too.", "Hall_coefficient_1e-10_m3_C_from_8120_distinct_k_points": {"equal_mean_free_paths": 0.931, "equal_relaxation_times": 0.76}, "Hall_coefficient_1e-10_m3_C_from_3542_distinct_k_points": {"equal_mean_free_paths": 0.931, "equal_relaxation_times": 0.758}, "largest_difference_from_dft's_PBEsol_as_percent_of_its_largest_component": {"equal_mean_free_paths": 0.1, "equal_relaxation_times": 0.3}}, "copper_calculated_likewise": {"Hall_coefficient_at_295_K_1e-10_m3_C": {"with_the_phonons'_scattering": {"r²SCAN": -0.399, "PBEsol": -0.389, "RPBE": -0.477}, "equal_mean_free_paths": {"r²SCAN": -0.357, "PBEsol": -0.358, "LAK": -0.35, "HSE06": -0.375}, "equal_relaxation_times": {"r²SCAN": -0.452, "PBEsol": -0.453, "LAK": -0.444, "HSE06": -0.472}}, "transverse_magnetoresistance_at_100_T_nm_percent": {"r²SCAN": 0.027, "PBEsol": 0.027, "LAK": 0.027, "HSE06": 0.028}}, "structure_in_r²SCAN": {"conventional_cell": {"lengths_A": [3.3048, 3.3048, 3.3048], "angles_deg": [90.0, 90.0, 90.0]}, "primitive_vectors_A": [[-1.6524, 1.6524, 1.6524], [1.6524, -1.6524, 1.6524], [1.6524, 1.6524, -1.6524]], "fractional_sites": [["Ta", 0.0, 0.0, 0.0]]}, "run_times": ["r²SCAN relaxation of the crystal, with a search for lower electronic states, in our DFT code (1 atoms): 34 s on 16 vCPUs (AMD EPYC).", "r²SCAN Fermi sheets at 295 K, with their orbits in a magnetic field, in our DFT code (1 atoms): 96 s on 16 vCPUs (AMD EPYC).", "r²SCAN Fermi sheets at 0 K, with their orbits in a magnetic field, in our DFT code, 2 runs (1 atoms): 12 to 27 s each on 16 vCPUs (AMD EPYC).", "PBEsol Fermi sheets at 295 K, with their orbits in a magnetic field, in our DFT code (1 atoms): 101 s on 16 vCPUs (AMD EPYC).", "LAK Fermi sheets at 295 K, with their orbits in a magnetic field, in our DFT code (1 atoms): 29 s on 16 vCPUs (AMD EPYC).", "HSE06 Fermi sheets at 295 K, with their orbits in a magnetic field, in our DFT code (1 atoms): 213 s on 16 vCPUs (Intel Xeon).", "r²SCAN with spin–orbit coupling Fermi sheets at 295 K, with their orbits in a magnetic field, in our DFT code (1 atoms): 87 s on 16 vCPUs (AMD EPYC).", "r²SCAN phonons and their Hall coefficient, in our DFT code (1 atoms): 323 s on 32 vCPUs (Intel Xeon).", "PBEsol relaxation of the crystal, with a search for lower electronic states, in our DFT code (1 atoms): 15 s on 32 vCPUs (AMD EPYC).", "PBEsol phonons and their Hall coefficient, in our DFT code (1 atoms): 298 s on 32 vCPUs (Intel Xeon).", "RPBE relaxation of the crystal, with a search for lower electronic states, in our DFT code (1 atoms): 22 s on 32 vCPUs (AMD EPYC).", "RPBE phonons and their Hall coefficient, in our DFT code (1 atoms): 145 s on 32 vCPUs (AMD EPYC)."]}